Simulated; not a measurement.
{"formula": "Pd(AsF6)Cl", "space_group": "P1", "property": "electric field gradients and quadrupole couplings", "method": {"name": "r²SCAN+rVV10", "program": "our DFT code", "known_error": "In our tests on 74 crystals, 83 quadrupole couplings of various elements lay typically 10% from the measured ones, and within 25% four times in five, though small ones can be far off."}, "notes": ["The gradients are for atoms at rest. Vzz is the tensor's principal value of largest size. A coupling is the size of eQVzz/h, for the isotope's tabulated quadrupole moment Q (Stone, IAEA, INDC(NDS)-0833, 2021). A site's number counts its element's sites in the structure's order."], "caution": "The crystal's structure or ground state is in some doubt; see the notes after the results.", "structure": {"cell": {"a": 4.487, "b": 5.091, "c": 5.653, "alpha": 96.94, "beta": 93.57, "gamma": 100.78}, "sites": [["Pd", "1a", 0, 0, 0], ["As", "1a", 1.0061, 0.4781, 0.5294], ["Cl", "1a", 0.4909, 0.9345, 0.0765], ["F", "1a", 0.1248, 0.351, 0.2433], ["F", "1a", 0.2994, 0.3826, 0.6843], ["F", "1a", 0.2272, 0.7879, 0.5165], ["F", "1a", 0.787, 0.1705, 0.5573], ["F", "1a", 0.7114, 0.5676, 0.3741], ["F", "1a", 0.8834, 0.6152, 0.8106]], "relaxed_in": "r²SCAN+rVV10", "starting_structure": "a calculated one from the Alexandria database"}, "values": {"sites": {"Pd": {"Vzz_1e21_V_per_m2": null}, "As": {"Vzz_1e21_V_per_m2": 13.3, "asymmetry": 0.1, "isotope": "75As", "quadrupole_coupling_size_MHz": 100, "highest_NQR_line_MHz": 50.2}, "Cl": {"Vzz_1e21_V_per_m2": 26.6, "asymmetry": 0.75, "Vzz_axis": "along a", "isotope": "35Cl", "quadrupole_coupling_size_MHz": 52.6, "highest_NQR_line_MHz": 28.7}, "F1": {"Vzz_1e21_V_per_m2": 20.0, "asymmetry": 0.36}, "F2": {"Vzz_1e21_V_per_m2": 21.0, "asymmetry": 0.1}, "F3": {"Vzz_1e21_V_per_m2": 20.8, "asymmetry": 0.11}, "F4": {"Vzz_1e21_V_per_m2": 20.7, "asymmetry": 0.13}, "F5": {"Vzz_1e21_V_per_m2": 21.2, "asymmetry": 0.06}, "F6": {"Vzz_1e21_V_per_m2": 18.4, "asymmetry": 0.49}}}, "ground_state": {"method": "r²SCAN+rVV10", "program": "our DFT code", "energy_above_hull_meV_per_atom": 91, "magnetic_order": "none"}, "repeats": [{"of": "a calculation of field gradients", "report": ["Where the record gives no value, any figure that this repeat has for it isn't a value either.", "Electric field gradients at Cl, by VASP in r²SCAN+rVV10, for the crystal at rest. Vzz is the tensor's principal value of largest size, in 10²¹ V/m², and η its asymmetry. C_Q is the size of eQVzz/h, for ³⁵Cl, which has spin 3/2 and Q = −81.7 mb. Every atom is held where it was in our DFT code's calculation of the field gradients.", "Cl: Vzz = +25.2 along a and η = 0.80, so ³⁵Cl has C_Q = 49.7 MHz and its NQR line at 27.4 MHz.", "Vzz at other sites: Pd −23.5, As +12.8, F1 +20.4, F2 +21.4, F3 +21.2, F4 +21.1, F5 +21.5, F6 +18.7. Vzz at Pd is unsure, since it's what is left of large parts that cancel, on which our codes have disagreed.", "In our tests in r²SCAN, gradients of over 10²¹ V/m² differed between the two codes by 2.5% in the median, and by 14% or more at one site in ten.", "The number of sites follows from the structure, which the repeat holds, so it isn't checked."]}], "notes_on_the_results": {"notes": ["In 10²¹ V/m², Vzz comes out as −28.6 (asymmetry 0.36) at Pd. That isn't given as a value, since it's what is left of large parts that cancel, on which our codes have disagreed.", "By Löwdin's projections, Cl's p orbital along the axis of Vzz holds 1.49 electrons, and the two across it 1.88 each on average. These counts move charge from anions to cations, so they compare only between sites with like neighbours, and to about 0.03 electron. In our tests such counts followed large changes of a gradient, but not always those of about 10%.", "The remaining notes are on the crystal's structure and ground state.", "The crystal's relaxation moved far from the starting structure.", "In r²SCAN+rVV10, a gap as narrow as this crystal's is often half the real one, or less."]}, "run_times": {"this_property": ["Our DFT code, r²SCAN+rVV10 single point with electric field gradients (9 atoms, 336 k-points): 10 s on 16 vCPUs (Intel Xeon).", "Our DFT code, r²SCAN+rVV10 single point (9 atoms, 336 k-points): 21 s on 16 vCPUs (Intel Xeon).", "Together these used 8.3 vCPU-minutes."]}}